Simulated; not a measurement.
{"formula": "SrIn2P2", "space_group": "P6_3/mmc", "property": "point defect", "of": {"defect": "interstitial H"}, "method": {"name": "DD-RSH-CAM supercell at one k-point, with the atoms held where r²SCAN+rVV10 left them after a search in PBEsol, and corrected for its size", "program": "VASP 6.6.1, with our DFT code for the band gap and the permittivities, and pydefect 0.10.1 for the correction", "known_error": "Hydrogen's levels were 0.13 eV from measured ones on average in eight semiconductors."}, "notes": ["Charges from +1 to −1 were calculated, in a supercell of 70 atoms whose images lie 10.9 Å apart. There, at one mean-value k-point, away from Γ, VASP relaxed twelve defect structures with PBEsol, and then, with r²SCAN+rVV10, the best at each charge that the defect held. A relaxation stops, often at its first step in the second functional, once it is predicted to gain under 4 meV more in the first or 8 meV in the second, and that gain is counted. One that runs out of steps may have up to 50 meV left. The size correction (after Kumagai and Oba) uses a static permittivity of 14.6 to 17.9 by axis.", "Only its likeliest places were calculated, so a lower one may have been missed. Only the nearest neighbours are listed, so longer bonds may be left out."], "caution": "Some of these results are doubtful; see the notes after them.", "structure": {"cell": {"a": 4.105, "c": 17.855}, "sites": [["Sr", "2a", 0, 0, 0], ["In", "4f", "1/3", "2/3", 0.1722], ["P", "4f", "1/3", "2/3", 0.6087]], "relaxed_in": "r²SCAN+rVV10", "starting_structure": "a measured one from the Crystallography Open Database"}, "values": {"host_band_gap_eV": 1.03}, "ground_state": {"method": "r²SCAN+rVV10", "program": "our DFT code", "energy_above_hull_meV_per_atom": 0, "magnetic_order": "none"}, "notes_on_the_results": {"notes": ["VASP then ran DD-RSH-CAM on three of the defect's structures and on the perfect cell, with the atoms held. Those are the states that were stable in r²SCAN or might become so, and the hybrid hasn't tested any other charge. The valence-band top is the perfect cell's highest level, moved by r²SCAN's step from its k-point to the true top, and the gap of 1.0 eV is DD-RSH-CAM's by our DFT code. DD-RSH-CAM's share of exact exchange falls from 100% at short range to 10% at long range, which is the inverse of the crystal's electronic permittivity, and is half way between at 0.4 Å.", "As the Fermi level rises through the gap, the defect's charge seems to go from +1 to −1. (+1/−1) isn't settled: at a charge of 0, not every starting structure settled in the search for a distortion that traps its hole. Whatever that state's energy, the charges +1 and −1 cross 0.42 eV above the valence-band top and 0.61 eV below the conduction-band bottom, so the acceptor level is at least that deep. The charge of +1 may not be stable at all, since the state at a charge of 0 may lie lower.", "Counting from the valence-band top, the study from r²SCAN+rVV10's energies, in HSE06's gap of 1.0 eV, has (+1/−1) unsettled at 0.32 eV.", "At a charge of +1, it has 1 P at 1.47 Å. At a charge of −1, it has 3 Sr at 2.29 Å and 1 In at 2.32 Å.", "Not every starting structure settled in the search for a distortion that traps a hole at a charge of −1, so a lower state at a charge of 0 may have been missed. In r²SCAN+rVV10 the lowest state at a charge of −1 came from the proton's own structure, and lies 0.34 eV below the best from the other starting structures.", "The remaining notes are on the crystal's structure and ground state.", "Learned potentials relaxed some other structures of this formula and put them higher, and DFT didn't calculate them, so one may still be lower.", "At its size, the gap in r²SCAN+rVV10 is typically 20 to 40% too narrow, by our tests, and can be under half the real one."]}, "run_times": {"this_property": ["Our DFT code, r²SCAN DFPT permittivity and Born charges with their ground state (10 atoms, 243 k-points, further k-points of its own for the field's response): 42 s on 16 vCPUs (AMD EPYC).", "Our DFT code, RPA@r²SCAN dielectric matrix at one q-point with its ground state (10 atoms, 4 k-points, 1,087 empty bands, 150 eV screening cutoff): 21 s on 16 vCPUs (AMD EPYC).", "Our DFT code, DD-RSH-CAM single point (10 atoms, 98 k-points): 52 s on 16 vCPUs (AMD EPYC).", "Our DFT code, DD-RSH-CAM's screened stand-in single point with band energies (10 atoms, 98 k-points, bands at 1 k-point): 42 s on 16 vCPUs (AMD EPYC).", "Our DFT code, r²SCAN single point, 2 runs (10 atoms): 7 s (72 k-points) and 9 s (243 k-points) on 4 vCPUs (AMD EPYC).", "Our DFT code, r²SCAN single point with band energies, 3 runs (10 atoms): from 9 s (128 k-points, bands at 13 k-points) to 19 s (128 k-points, bands at 66 k-points) on 4 vCPUs (AMD EPYC), summing to 38 s.", "Our DFT code, HSE06 single point with band energies (10 atoms, 98 k-points, bands at 1 k-point): 42 s on 16 vCPUs (AMD EPYC).", "Our DFT code, r²SCAN DFPT Γ-point phonons, permittivity and Born charges with their ground state (10 atoms, 128 k-points, further k-points of its own for the field's response): 60 s on 16 vCPUs (AMD EPYC).", "pydefect, finite-size charge corrections, 16 runs: 2 to 3 s each on 4 vCPUs, summing to 34 s.", "Its runs, timed or not, include those on the perfect crystal, and the semilocal search for the defect's structures."]}}